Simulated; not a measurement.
{"formula": "NiRhIr", "space_group": "I4mm", "property": "Bader charges", "method": {"name": "r²SCAN, with Bader's analysis of the density", "program": "our DFT code", "known_error": "In our tests on over 100 crystals, our DFT code's and VASP's mean charges of an element differed by 0.01 e in the median, and by about 0.3 e at most, in perchlorates, where our DFT code's match a calculation with all the electrons."}, "notes": ["A Bader charge is not an oxidation state: in a salt it's usually smaller, and in an alloy it also counts how the atoms share the space.", "Our own script averages the atoms' charges, and gives any maximum of the density on a bond between two like atoms of a non-metal or metalloid to those atoms.", "Electrons between the atoms, as in an electride, count as an atom's unless the density has a maximum there.", "The values leave out spin–orbit coupling."], "values": {"mean_charges_e": {"Ni": 0.23, "Rh": -0.05, "Ir": -0.18}, "mean_basin_volumes_Å3": {"Ni": 10.0, "Rh": 13.7, "Ir": 14.9}}, "structure": {"cell": {"a": 2.68, "c": 10.753}, "sites": [["Ni", "2a", 0, 0, 0], ["Rh", "2a", 0, 0, 0.3351], ["Ir", "2a", 0, 0, 0.6598]], "relaxed_in": "r²SCAN", "starting_structure": "a calculated one from the Alexandria database"}, "ground_state": {"method": "r²SCAN", "program": "our DFT code", "energy_above_hull_meV_per_atom": 62, "magnetic_order": "none"}, "run_times": {"this_property": ["Our DFT code, r²SCAN single point with Bader charges (3 atoms, 6,400 k-points): 52 s on 4 vCPUs (Intel Xeon)."]}}